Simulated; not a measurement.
{"formula": "BiOBr", "space_group": "P4/nmm", "property": "refractive index and optical absorption", "method": {"name": "r²SCAN+rVV10 by independent particles, moved to HSE06's gap, without excitons, local fields, phonons or spin–orbit coupling", "program": "dft", "known_error": "In our tests on 54 crystals with direct gaps over 1.2 eV, it missed the refractive index measured below the gap by 3% on average, while Abbe numbers were about a quarter too high, and absorption near the edge was often only half the measured."}, "notes": ["Local fields would lower the index and the absorption most for light polarised perpendicular to its layers. In our tests on four layered semiconductors, that index less the one within the layers was 0.2 to 0.6 too high, so a large birefringence may be half the real one, and a small one many times too small or of the wrong sign. If p, d or f levels of Bi form a band edge, spin–orbit coupling mixes them, which can brighten a weak or forbidden transition, though not one that parity forbids, and can shrink the spread between polarisations.", "The onsets share the error of HSE06's gap. In our tests on 56 compounds of Tl, Pb or Bi, HSE06 without spin–orbit coupling missed the measured gap by 0.5 eV on average, and was usually too wide.", "The remaining notes are on the crystal's structure and ground state.", "Without spin–orbit coupling, a wide gap in r²SCAN+rVV10 of an oxide of Bi is typically within about 10% of the measured edge of absorption.", "With spin–orbit coupling a gap in r²SCAN+rVV10 is usually too narrow, so it needn't be nearer the real one than the gap without."], "caution": "Some of these results are doubtful; see the notes after them.", "values": {"refractive_index_at_long_wavelengths": 2.44, "electronic_permittivity": 5.95, "refractive_index_at_589_nm": 2.56, "refractive_index_at_589_nm_by_polarisation": {"across c": 2.63, "along c": 2.4}, "birefringence_at_long_wavelengths": 0.204, "birefringence_at_589_nm": 0.235, "abbe_number": 17, "onset_of_direct_absorption_at_1_per_μm_eV": 3.8, "onset_above_band_gap_eV": 0.76, "onset_of_direct_absorption_at_10_per_μm_eV": 4.29, "direct_absorption_at_589_nm_per_μm": 0, "efficiency_of_an_ideal_solar_cell_0.5_μm_thick_by_direct_absorption_percent": 0.3}, "measured": ["The measured optical gap is 2.83 eV, from a Tauc plot for an indirect gap, at an unstated temperature, by diffuse reflectance, on nanoparticles of about 221 nm, taken here to be of the form with space group P4/nmm (Sabuj et al., 2026).", "A measured optical gap includes the effect of vibrations, which usually narrow it, by as much as 1 eV in the widest gaps. The exciton's binding lowers it too, and only some calculations include that. It can lie above a calculated one where the gap is indirect or forbidden, or where it is read from a Tauc plot, which depends on the kind of transition that is assumed.", "Measured on BiOBr (layered BiOBr, P4/nmm): refractive index 2.2 (nanostructure, at 1550 nm, in the basal plane, spectral ellipsometry)."], "structure": {"origin_choice": 2, "cell": {"a": 3.919, "c": 8.161}, "sites": [["Bi", "2c", 0.25, 0.25, 0.1525], ["O", "2a", 0.75, 0.25, 0], ["Br", "2c", 0.25, 0.25, 0.6576]], "relaxed_in": "r²SCAN+rVV10", "starting_structure": "a measured one from the Crystallography Open Database"}, "ground_state": {"method": "r²SCAN+rVV10", "program": "dft", "energy_above_hull_meV_per_atom": 0, "magnetic_order": "none"}, "notes_on_the_results": {"notes": ["Every transition is moved up by 0.56 eV, which makes the least direct gap 3.30 eV, as in HSE06. The band gap in HSE06 is 3.04 eV, and without phonons nothing is absorbed between the two.", "The transition across r²SCAN+rVV10's least direct gap, at Z, is forbidden or nearly so: its Kane energy 2|p|²/m is under 0.01 eV. The first transition at that point whose mean Kane energy is 1 eV or more lies 0.45 eV higher.", "Direct absorption that is under 1 per μm, but can still matter in a thick piece, begins at the least direct gap of 3.30 eV.", "Some polarisation reaches 1 per μm at 3.75 eV, and at 3.94 eV all of them do, a spread of 0.19 eV. By axis, it is first reached at 3.94 eV across c and 3.75 eV along c.", "Up to 10 eV, the mean ε₂, smoothed, has a peak of 14 at 5.9 eV.", "Sunlight (AM1.5G) offers 1.6 mA/cm² above the band gap of 3.04 eV, of which a film 500 nm thick on a mirror, with no reflection at its front, absorbs 0.1 by direct transitions. With only the radiative loss of a perfect absorber with that gap, a film's efficiency would be 0.3%.", "Spin–orbit coupling, which is left out, narrows the least direct gap by 0.42 eV, and may move the onsets by as much. A solar cell's efficiency could be far from this one."]}, "run_times": {"this_property": ["HSE06 single point with band energies (6 atoms, 64 k-points, bands at 2 k-points): 8 s on 16 vCPUs (AMD EPYC).", "r²SCAN+rVV10 single point with independent-particle optics, 2 runs (6 atoms, 128 k-points): 9 s (1 k-point for the optics, 12 empty bands) and 52 s (25 empty bands) on 4 vCPUs (AMD EPYC).", "Together these used 6.2 vCPU-minutes."]}}